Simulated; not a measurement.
{"formula": "ScZr12Zn3", "space_group": "P4/mmm", "property": "Bader charges", "method": {"name": "r²SCAN, with Bader's analysis of the density", "program": "our DFT code", "known_error": "In our tests on over 100 crystals, our DFT code's and VASP's mean charges of an element differed by 0.01 e in the median, and by about 0.3 e at most, in perchlorates, where our DFT code's match a calculation with all the electrons."}, "notes": ["Sites are numbered by element in the order of the structure's list, and are given only where an element's atoms differ by 0.05 e or more.", "A Bader charge is not an oxidation state: in a salt it's usually smaller, and in an alloy it also counts how the atoms share the space.", "Our own script averages the atoms' charges, and gives any maximum of the density on a bond between two like atoms of a non-metal or metalloid to those atoms.", "Electrons between the atoms, as in an electride, count as an atom's unless the density has a maximum there."], "values": {"mean_charges_e": {"Sc": 1.14, "Zr": 0.24, "Zn": -1.36}, "charges_of_unlike_sites_e": {"Zr1": -0.27, "Zr2": 0.43, "Zr3": 0.35, "Zr4": 0.03, "Zr5": 0.49, "Zn1": -1.4, "Zn2": -1.34}, "mean_basin_volumes_Å3": {"Sc": 13.3, "Zr": 21.4, "Zn": 23.1}}, "structure": {"cell": {"a": 4.391, "c": 17.603}, "sites": [["Sc", "1a", 0, 0, 0], ["Zr", "1c", 0.5, 0.5, 0], ["Zr", "1d", 0.5, 0.5, 0.5], ["Zr", "2h", 0.5, 0.5, 0.2576], ["Zr", "4i", 0, 0.5, 0.1322], ["Zr", "4i", 0, 0.5, 0.378], ["Zn", "1b", 0, 0, 0.5], ["Zn", "2g", 0, 0, 0.2567]], "relaxed_in": "r²SCAN", "starting_structure": "a calculated one from the Alexandria database"}, "ground_state": {"method": "r²SCAN", "program": "our DFT code", "energy_above_hull_meV_per_atom": 61, "magnetic_order": "none"}, "run_times": {"this_property": ["Our DFT code, r²SCAN single point with Bader charges (16 atoms, 676 k-points): 53 s on 16 vCPUs (Intel Xeon)."]}}